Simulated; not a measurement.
{"formula": "Cr2B3", "space_group": "Cmcm", "property": "surface energy and work function", "of": {"face": "(1 3 1)", "termination": "B, with CrB2 at 0.18 Å beneath it as cut"}, "method": {"name": "r²SCAN on a slab", "program": "dft", "known_error": "In our r²SCAN tests on four faces of Fe and Ni, work functions were 0.25 to 1.0 eV too low, and Fe's mean surface energy matched measurement; other magnets' are untested."}, "notes": ["The surface stress is rough: in our test on one face of a metal, it went from 0.8 to 1.9 N/m with the mesh and the thickness.", "The moments are sizes, for each element's outermost atoms, however deep those lie. Each is within a sphere whose radius is about 0.4 of its atom's shortest bond, so a change in that bond at the face changes the value by that alone.", "The slab is bare and stoichiometric. A learned potential (PET-OMat) chose its cut and starting positions, from which r²SCAN relaxed it. A reconstruction may have been missed, and no other thickness was tried.", "The remaining notes are on the crystal's structure and ground state.", "r²SCAN puts the magnetic metals Cr, Fe and Co too low in energy beside many of their compounds, so one that has been made can seem unstable, most of all where that element is among its competing phases.", "r²SCAN can give a metal moments that are too large, or that the real one lacks, and can choose the wrong order."], "caution": "Some of these results are doubtful; see the notes after them.", "structure": {"cell": {"a": 3.011, "b": 18.015, "c": 2.935}, "sites": [["Cr", "4c", 0, 0.0731, 0.25], ["Cr", "4c", 0, 0.7964, 0.25], ["B", "4c", 0, 0.3813, 0.25], ["B", "4c", 0, 0.4762, 0.25], ["B", "4c", 0, 0.6722, 0.25]], "relaxed_in": "r²SCAN", "starting_structure": "a measured one from the Crystallography Open Database", "slab": {"atoms": 120, "thickness_A": 11.9, "surface_cell": {"a": 8.41, "b": 10.08, "gamma": 71.1}}}, "values": {"surface_energy_J_per_m2": 2.35, "work_function_eV": 4.96, "tensile_surface_stress_averaged_over_directions_N_per_m": 4.5, "outer_atoms_move_out_from_slab_middle_A": {"B": -0.09}, "moment_within_spheres_of_topmost_atoms_μB": {"Cr": 1.42}, "their_moment_within_spheres_in_the_crystal_μB": {"Cr": 0.86}}, "ground_state": {"method": "r²SCAN", "program": "dft", "energy_above_hull_meV_per_atom": 12, "magnetic_order": "antiferromagnetic"}, "notes_on_the_results": {"notes": ["The slab was started in the crystal's magnetic order, and no other was tried, but the spins of some Cr atoms near a face turned over.", "The cut breaks 44.9 Cr–B (2.15 to 2.33 Å), 32.4 Cr–Cr (2.67 to 3.01 Å) and 7.5 B–B (1.71 to 1.76 Å) bonds per nm², for the two new faces together.", "The remaining notes are on the crystal's structure and ground state.", "In its magnetic order, a distortion strains the crystal by up to 0.2% and shifts atoms by up to 0.01 Å, which is averaged out in the structure that is given."]}, "run_times": {"this_property": ["The learned potential PET-OMat, first guess at the structure, which DFT may not use (20 atoms): 14 s on 4 vCPUs (AMD EPYC).", "The learned potential PET-OMat, screening and relaxations of candidate slabs, 4 runs: from 38 s (at most 96 atoms, 1 face) to 2.5 min (at most 189 atoms, 7 faces) on 16 vCPUs, summing to 5.7 min.", "r²SCAN relaxation in a fixed cell, 2 runs (spin-polarised, cell with vacuum): 40 min (40 atoms, 84 k-points, 6 steps) and 85 min (120 atoms, 20 k-points, 8 steps) on 16 vCPUs (Intel Xeon).", "r²SCAN relaxation in a fixed cell (80 atoms, 28 k-points, spin-polarised, cell with vacuum, 6 steps): 1.7 h on 32 vCPUs (Intel Xeon).", "r²SCAN single point (120 atoms, 42 k-points, spin-polarised, cell with vacuum): 19 min on 32 vCPUs (AMD EPYC).", "r²SCAN single point, 5 runs (spin-polarised): from 2.9 min (20 atoms, 1,440 k-points) to 26 min (80 atoms, 60 k-points, cell with vacuum) on 16 vCPUs, summing to 44 min.", "r²SCAN relaxation in a fixed cell, with its SCF unconverged (80 atoms, 28 k-points, spin-polarised, cell with vacuum): 47 min on 16 vCPUs (Intel Xeon).", "Together these used 124 vCPU-hours.", "These runs were for 3 cuts of its faces together."]}}